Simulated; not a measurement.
{"material": "NiSi on InAlAs₂(110)", "family": "semiconductors under one contact", "design": {"semiconductor": "InAlAs2", "face": "(110)", "contact": "NiSi"}, "name": "NiSi on InAlAs₂(110)", "semiconductor": "InAlAs2", "semiconductor_face": "(110)", "contact": "NiSi", "contact_structure": "MnP type", "contact_space_group": "Pnma", "spin": "none, so any magnetic order is left out", "terminating_element": null, "segregated_element": null, "method": "Periodic cells of alternating semiconductor and contact, each with two interfaces and its own orientation of the contact, which takes the strain. The learned potential PET-MAD chose each cell's endings and arrangement. Our DFT code then relaxed all but the semiconductor's middle in r²SCAN (PAW, 480 eV). A barrier joins r²SCAN's Fermi level to the bulk's HSE06 band edges through the electrostatic potential in that middle, with spin–orbit coupling in the valence edge. It and the interface energy are means of the cell's two interfaces. The interface energy is against the bulk semiconductor and the strained contact, whose strain energy is the learned potential's, at the chemical potentials given, which are in the middle of any range that is left free, and against the pure element for any added atoms. That with no reservoir has each cell at the potentials that favour it least, of those that the two crystals allow with the difference between the two mixed elements held as given. A relaxation has settled once its forces are under 0.12 eV/Å and the next step promises under 0.03 eV, or once they are under 0.35 eV/Å and two steps have gained under 0.03 eV.", "check_against_measurements": {"summary": "The calculated electron barriers were compared with 84 published values, for cleanly laid metals and a few silicides on 16 semiconductors, and their difference between two semiconductors under one contact was 0.42 eV off (root mean square), or 0.38 eV without two partly finished cases. Diamond, SiC, GaN and ZnO were then set aside, as their barriers had been 0.6 to 1.2 eV off in separate checks of changing the contact, and on the other eleven it was 0.30 eV off, against 0.58 eV for predicting none, with barriers that were 0.16 eV too low on average, and nearly 0.4 eV on ZnS, ZnTe and CdTe. The difference between two contacts on one III–V crystal was worse than predicting none, and so was that between two nitrides or other such compounds on Si or Ge. On Ge, counting a later comparison, six of the seven contacts that were calculated under 0.35 eV measure 0.49 to 0.60. The ordered alloys, InAs, GaSb, AlSb, AlP, BP, BAs, BeTe, CdSe, the polar faces of CdS, compound contacts on any of these but Si and Ge, hole barriers, interface energies and the effect of changing the face are unchecked.", "properties": {"electron barrier": {"bar": "missed, with an error in a change of 0.42 eV, against a bar of 0.40 and 1.50 for predicting no change, once two partly finished cases are counted", "least_change_taken_as_resolved": "0.45 eV"}}, "failed": {"a barrier's change between two contacts on one III–V crystal": "an error in a change of 0.22 eV, against a bar of 0.40 and 0.17 for predicting no change", "a barrier's change between two nitrides or other such compounds on Si or Ge": "an error in a change of 0.36 eV, against a bar of 0.40 and 0.26 for predicting no change"}}, "notes": ["arsenic's chemical potential is against its layers as r²SCAN relaxed them, which lie much further apart than in grey arsenic", "every interface is clean and at 0 K; the search lets the outer 3 to 4 Å of each crystal mix, which for a reactive metal can take up most or all of the contact, as that may be only 11 Å thick", "the search is short and can miss the lowest arrangement, and the barriers have no image lowering or band bending", "the k-mesh is shifted to leave out the zone's centre, so states at a band's very edge aren't sampled; a negative barrier means that the Fermi level lies in the band, and its size is rough", "VASP supplied the band edges' small steps from the k-mesh to the true extrema, and the spin–orbit shift", "the two mixed elements' chemical potentials differ as the energies of formation of InAs and AlAs do, or as nearly as the contact allows", "InAlAs₂ is an ordered crystal, which stands for the alloy with equal parts"], "caution": "Some of these results are doubtful; see the notes after them.", "electron_barrier_eV": 0.38, "hole_barrier_eV": 0.98, "hse06_band_gap_eV": 1.36, "interface_energy_J_per_m2": 1.11, "interface_energy_with_no_reservoir_J_per_m2": 1.56, "values_are": "means over the cells", "cells_without_a_result": 0, "barrier_standard_error_eV": 0.07, "barrier_standard_error_is": "from the 0.14 eV by which such a contact's cells usually scatter", "chemical_potentials_against_the_elements_eV": {"In": -0.37, "Al": -0.85, "As": -0.37, "Ni": -0.48, "Si": -0.48}, "cells": [{"contact_face": "(100)", "contact_strains_percent": [6.0, -0.7], "area_angstrom2": 98.1, "formula": "Al24As55In28Ni60Si50", "electron_barrier_eV": 0.34, "hole_barrier_eV": 1.02, "interface_energy_J_per_m2": 1.11, "k_mesh": [4, 2, 1], "largest_force_eV_per_angstrom": 0.058, "relaxation_settled": true, "thickest_mixed_layer_angstrom": 0.0, "contact_atoms": 110, "contact_atoms_over_3.6_angstrom_from_the_semiconductors": 73, "structure_from_the_learned_potential": {"lattice_angstrom": [[0.0, 5.901, 0.0], [-16.622, 0.0, 0.0], [-4.974, 2.928, 40.88]], "species": ["Ni", "Ni", "Ni", "Ni", "Ni", "Ni", "Ni", "Ni", "Ni", "Ni", "Si", "Si", "Si", "Si", "Si", "Si", "Si", "Si", "Si", "Si", "Ni", "Ni", "Ni", "Ni", "Ni", "Ni", "Ni", "Ni", "Ni", "Ni", "In", "In", "In", "In", "As", "As", "As", "As", "As", "Al", "As", "As", "Al", "Al", "Al", "As", "As", "As", "As", "As", "In", "In", "As", "In", "In", "Al", "Al", "Al", "Al", "As", "As", "As", "As", "As", "As", "As", "As", "In", "In", "In", "In", "Al", "As", "Al", "As", "Al", "As", "Al", "As", "As", "As", "As", "As", "In", "In", "In", "In", "Al", "As", "Al", "As", "Al", "As", "Al", "As", "As", "As", "As", "As", "In", "In", "In", "In", "Al", "As", "Al", "As", "Al", "As", "Al", "As", "As", "As", "As", "In", "In", "As", "In", "In", "Al", "Al", "Al", "As", "As", "As", "As", "Al", "As", "As", "As", "As", "As", "In", "In", "In", "In", "As", "Ni", "Ni", "Ni", "Ni", "Ni", "Ni", "Ni", "Ni", "Ni", "Ni", "Si", "Si", "Si", "Si", "Si", "Si", "Si", "Si", "Si", "Si", "Ni", "Ni", "Ni", "Ni", "Ni", "Ni", "Ni", "Ni", "Ni", "Ni", "Si", "Si", "Si", "Si", "Si", "Si", "Si", "Si", "Si", "Si", "Ni", "Ni", "Ni", "Ni", "Ni", "Ni", "Ni", "Ni", "Ni", "Ni", "Si", "Si", "Si", "Si", "Si", "Si", "Si", "Si", "Si", "Si", "Ni", "Ni", "Ni", "Ni", "Ni", "Ni", "Ni", "Ni", "Ni", "Ni", "Si", "Si", "Si", "Si", "Si", "Si", "Si", "Si", "Si", "Si"], "cartesian_positions_angstrom": [[-1.687, 2.659, -17.899], [-14.997, 2.663, -17.897], [-0.038, 0.349, -17.835], [-11.712, 2.657, -17.675], [-4.894, 2.642, -17.668], [-8.288, 2.652, -17.608], [-3.269, 0.348, -17.666], [-13.379, 0.338, -17.665], [-6.576, 0.312, -17.531], [-10.001, 0.307, -17.533], [-0.026, 4.044, -17.1], [-3.216, 4.022, -16.822], [-13.428, 4.005, -16.832], [-10.034, 3.956, -16.692], [-6.562, 3.959, -16.681], [-1.494, 1.168, -16.174], [-15.16, 1.154, -16.185], [-8.3, 1.012, -15.941], [-11.806, 1.027, -15.996], [-4.808, 1.03, -15.965], [-1.429, 3.351, -15.492], [-15.228, 3.348, -15.499], [-0.028, 5.518, -15.377], [-11.846, 3.304, -15.241], [-4.764, 3.302, -15.219], [-8.302, 3.318, -15.185], [-2.95, 5.6, -15.192], [-13.669, 5.604, -15.211], [-6.523, 5.587, -15.074], [-10.095, 5.588, -15.084], [-2.899, 2.072, -13.825], [-13.726, 2.079, -13.853], [-10.104, 2.095, -13.8], [-6.518, 2.095, -13.785], [-4.684, 5.018, -13.696], [-11.938, 5.013, -13.713], [-8.312, 5.024, -13.655], [-15.23, 4.704, -13.649], [-1.4, 4.689, -13.627], [-16.609, 5.819, -11.609], [-2.134, 1.287, -11.441], [-14.469, 1.299, -11.453], [-4.236, 5.872, -11.344], [-12.375, 5.874, -11.356], [-8.307, 5.889, -11.288], [-6.273, 1.365, -11.3], [-10.337, 1.368, -11.31], [-16.616, 4.553, -9.461], [-4.153, 4.522, -9.31], [-12.461, 4.527, -9.317], [-2.066, 2.95, -9.413], [-14.546, 2.95, -9.415], [-8.309, 4.541, -9.263], [-6.238, 2.98, -9.259], [-10.382, 2.979, -9.265], [-16.62, 5.878, -7.31], [-4.122, 5.909, -7.252], [-12.497, 5.909, -7.253], [-8.311, 5.92, -7.223], [-2.053, 1.36, -7.31], [-14.564, 1.361, -7.312], [-6.218, 1.325, -7.25], [-10.401, 1.327, -7.252], [-12.467, 4.554, -5.194], [-8.311, 4.554, -5.194], [-4.156, 4.554, -5.194], [0.0, 4.554, -5.194], [-14.545, 2.951, -5.194], [-10.389, 2.951, -5.194], [-6.233, 2.951, -5.194], [-2.078, 2.951, -5.194], [-12.467, 0.0, -3.117], [-14.545, 1.348, -3.117], [-8.311, 0.0, -3.117], [-10.389, 1.348, -3.117], [-4.156, 0.0, -3.117], [-6.233, 1.348, -3.117], [0.0, 0.0, -3.117], [-2.078, 1.348, -3.117], [-12.467, 4.554, -1.039], [-8.311, 4.554, -1.039], [-4.156, 4.554, -1.039], [0.0, 4.554, -1.039], [-14.545, 2.951, -1.039], [-10.389, 2.951, -1.039], [-6.233, 2.951, -1.039], [-2.078, 2.951, -1.039], [-12.467, 0.0, 1.039], [-14.545, 1.348, 1.039], [-8.311, 0.0, 1.039], [-10.389, 1.348, 1.039], [-4.156, 0.0, 1.039], [-6.233, 1.348, 1.039], [0.0, 0.0, 1.039], [-2.078, 1.348, 1.039], [-12.467, 4.554, 3.117], [-8.311, 4.554, 3.117], [-4.156, 4.554, 3.117], [0.0, 4.554, 3.117], [-14.545, 2.951, 3.117], [-10.389, 2.951, 3.117], [-6.233, 2.951, 3.117], [-2.078, 2.951, 3.117], [-12.467, 0.0, 5.194], [-14.545, 1.348, 5.194], [-8.311, 0.0, 5.194], [-10.389, 1.348, 5.194], [-4.156, 0.0, 5.194], [-6.233, 1.348, 5.194], [0.0, 0.0, 5.194], [-2.078, 1.348, 5.194], [-8.308, 4.527, 7.221], [-4.16, 4.51, 7.234], [-12.465, 4.502, 7.227], [-6.239, 2.973, 7.213], [-10.381, 2.976, 7.21], [-16.628, 4.609, 7.404], [-2.049, 2.959, 7.301], [-14.584, 2.96, 7.3], [-8.308, 5.877, 9.233], [-4.265, 5.853, 9.261], [-12.364, 5.851, 9.246], [-10.332, 1.348, 9.234], [-6.289, 1.358, 9.251], [-2.206, 1.314, 9.357], [-14.432, 1.297, 9.342], [-0.018, 5.891, 9.622], [-15.083, 4.749, 11.538], [-4.765, 4.972, 11.606], [-8.311, 5.002, 11.592], [-1.486, 4.797, 11.608], [-11.863, 4.986, 11.593], [-13.504, 2.052, 11.692], [-3.102, 2.052, 11.733], [-10.058, 2.065, 11.72], [-6.56, 2.069, 11.743], [-16.604, 1.856, 12.177], [-6.553, 5.571, 13.038], [-10.075, 5.57, 13.027], [-3.099, 5.575, 13.156], [-13.545, 5.568, 13.136], [-8.322, 3.31, 13.137], [-16.531, 5.558, 13.25], [-11.797, 3.301, 13.163], [-4.822, 3.302, 13.187], [-1.451, 3.289, 13.34], [-15.113, 3.296, 13.333], [-8.323, 1.008, 13.907], [-11.749, 1.033, 13.932], [-4.882, 1.027, 13.974], [-1.544, 1.061, 14.144], [-14.995, 1.107, 14.148], [-6.615, 3.946, 14.656], [-10.039, 3.952, 14.646], [-3.224, 3.967, 14.776], [-13.36, 3.987, 14.769], [-16.582, 4.022, 14.947], [-6.644, 0.294, 15.493], [-10.036, 0.3, 15.496], [-3.277, 0.305, 15.604], [-13.285, 0.319, 15.617], [-16.566, 0.324, 15.732], [-8.342, 2.633, 15.57], [-11.688, 2.619, 15.627], [-4.944, 2.641, 15.627], [-1.604, 2.647, 15.785], [-14.929, 2.648, 15.801], [-11.645, 4.851, 16.537], [-14.89, 4.888, 16.69], [-1.627, 4.9, 16.676], [-4.984, 4.886, 16.526], [-8.351, 4.879, 16.462], [-10.009, 1.904, 17.141], [-13.253, 1.895, 17.284], [-16.56, 1.927, 17.346], [-3.315, 1.929, 17.233], [-6.679, 1.924, 17.116], [-10.012, 5.588, 18.073], [-13.231, 5.584, 18.194], [-16.547, 5.605, 18.208], [-3.326, 5.611, 18.095], [-6.7, 5.602, 18.018], [-11.621, 3.269, 18.193], [-14.874, 3.253, 18.29], [-1.626, 3.24, 18.239], [-5.019, 3.244, 18.119], [-8.364, 3.259, 18.092], [-11.611, 1.056, 19.125], [-14.88, 1.029, 19.189], [-1.621, 1.012, 19.109], [-5.023, 1.017, 19.013], [-8.364, 1.04, 18.996], [-9.997, 4.008, 19.726], [-13.238, 3.992, 19.845], [-16.554, 3.976, 19.797], [-3.326, 3.956, 19.68], [-6.709, 3.97, 19.629], [-9.978, 0.322, 20.654], [-13.24, 0.31, 20.752], [-16.566, 0.303, 20.7], [-3.318, 0.285, 20.546], [-6.713, 0.296, 20.514], [-11.591, 2.639, 20.777], [-14.901, 2.648, 20.81], [-1.618, 2.655, 20.7], [-5.028, 2.656, 20.588], [-8.371, 2.635, 20.636], [-11.586, 4.86, 21.72], [-14.929, 4.872, 21.731], [-1.644, 4.866, 21.566], [-5.018, 4.881, 21.441], [-8.336, 4.84, 21.538], [-9.928, 1.914, 22.312], [-13.253, 1.928, 22.394], [-16.627, 1.935, 22.311], [-3.323, 1.954, 22.103], [-6.694, 1.94, 22.098]]}, "structure_relaxed_in_r2scan": {"lattice_angstrom": [[0.0, 5.901, 0.0], [-16.622, 0.0, 0.0], [-4.975, 2.909, 40.868]], "species": ["Ni", "Ni", "Ni", "Ni", "Ni", "Ni", "Ni", "Ni", "Ni", "Ni", "Si", "Si", "Si", "Si", "Si", "Si", "Si", "Si", "Si", "Si", "Ni", "Ni", "Ni", "Ni", "Ni", "Ni", "Ni", "Ni", "Ni", "Ni", "In", "In", "In", "In", "As", "As", "As", "As", "As", "Al", "As", "As", "Al", "Al", "Al", "As", "As", "As", "As", "As", "In", "In", "As", "In", "In", "Al", "Al", "Al", "Al", "As", "As", "As", "As", "As", "As", "As", "As", "In", "In", "In", "In", "Al", "As", "Al", "As", "Al", "As", "Al", "As", "As", "As", "As", "As", "In", "In", "In", "In", "Al", "As", "Al", "As", "Al", "As", "Al", "As", "As", "As", "As", "As", "In", "In", "In", "In", "Al", "As", "Al", "As", "Al", "As", "Al", "As", "As", "As", "As", "In", "In", "As", "In", "In", "Al", "Al", "Al", "As", "As", "As", "As", "Al", "As", "As", "As", "As", "As", "In", "In", "In", "In", "As", "Ni", "Ni", "Ni", "Ni", "Ni", "Ni", "Ni", "Ni", "Ni", "Ni", "Si", "Si", "Si", "Si", "Si", "Si", "Si", "Si", "Si", "Si", "Ni", "Ni", "Ni", "Ni", "Ni", "Ni", "Ni", "Ni", "Ni", "Ni", "Si", "Si", "Si", "Si", "Si", "Si", "Si", "Si", "Si", "Si", "Ni", "Ni", "Ni", "Ni", "Ni", "Ni", "Ni", "Ni", "Ni", "Ni", "Si", "Si", "Si", "Si", "Si", "Si", "Si", "Si", "Si", "Si", "Ni", "Ni", "Ni", "Ni", "Ni", "Ni", "Ni", "Ni", "Ni", "Ni", "Si", "Si", "Si", "Si", "Si", "Si", "Si", "Si", "Si", "Si"], "cartesian_positions_angstrom": [[-1.657, 2.662, -17.866], [-15.0, 2.665, -17.865], [-0.029, 0.37, -17.819], [-11.709, 2.673, -17.657], [-4.902, 2.671, -17.658], [-8.295, 2.675, -17.595], [-3.244, 0.364, -17.662], [-13.387, 0.36, -17.668], [-6.586, 0.327, -17.53], [-10.002, 0.325, -17.532], [-0.012, 4.059, -17.078], [-3.193, 4.026, -16.81], [-13.434, 4.015, -16.824], [-10.041, 3.974, -16.686], [-6.57, 3.978, -16.677], [-1.492, 1.171, -16.111], [-15.14, 1.162, -16.128], [-8.305, 1.027, -15.905], [-11.808, 1.047, -15.973], [-4.807, 1.051, -15.954], [-1.418, 3.371, -15.48], [-15.219, 3.366, -15.485], [-0.008, 5.528, -15.364], [-11.861, 3.324, -15.247], [-4.757, 3.321, -15.242], [-8.306, 3.318, -15.2], [-3.028, 5.619, -15.204], [-13.595, 5.615, -15.22], [-6.524, 5.615, -15.083], [-10.094, 5.61, -15.09], [-2.895, 2.1, -13.836], [-13.725, 2.096, -13.853], [-10.113, 2.118, -13.82], [-6.508, 2.121, -13.812], [-4.695, 4.973, -13.677], [-11.932, 4.977, -13.688], [-8.311, 5.0, -13.668], [-15.201, 4.71, -13.634], [-1.421, 4.713, -13.627], [-16.612, 5.804, -11.662], [-2.147, 1.271, -11.457], [-14.465, 1.277, -11.464], [-4.245, 5.863, -11.34], [-12.37, 5.863, -11.347], [-8.308, 5.88, -11.301], [-6.279, 1.36, -11.32], [-10.336, 1.361, -11.325], [-16.618, 4.57, -9.467], [-4.161, 4.513, -9.302], [-12.455, 4.515, -9.305], [-2.064, 2.953, -9.439], [-14.55, 2.952, -9.441], [-8.31, 4.532, -9.264], [-6.242, 2.968, -9.277], [-10.376, 2.966, -9.281], [-16.62, 5.885, -7.32], [-4.126, 5.909, -7.262], [-12.493, 5.909, -7.263], [-8.31, 5.917, -7.236], [-2.057, 1.37, -7.314], [-14.561, 1.371, -7.315], [-6.221, 1.329, -7.247], [-10.398, 1.33, -7.248], [-12.467, 4.554, -5.194], [-8.311, 4.554, -5.194], [-4.156, 4.554, -5.194], [0.0, 4.554, -5.194], [-14.545, 2.951, -5.194], [-10.389, 2.951, -5.194], [-6.233, 2.951, -5.194], [-2.078, 2.951, -5.194], [-12.467, 0.0, -3.117], [-14.545, 1.348, -3.117], [-8.311, 0.0, -3.117], [-10.389, 1.348, -3.117], [-4.156, 0.0, -3.117], [-6.233, 1.348, -3.117], [0.0, 0.0, -3.117], [-2.078, 1.348, -3.117], [-12.467, 4.554, -1.039], [-8.311, 4.554, -1.039], [-4.156, 4.554, -1.039], [0.0, 4.554, -1.039], [-14.545, 2.951, -1.039], [-10.389, 2.951, -1.039], [-6.233, 2.951, -1.039], [-2.078, 2.951, -1.039], [-12.467, 0.0, 1.039], [-14.545, 1.348, 1.039], [-8.311, 0.0, 1.039], [-10.389, 1.348, 1.039], [-4.156, 0.0, 1.039], [-6.233, 1.348, 1.039], [0.0, 0.0, 1.039], [-2.078, 1.348, 1.039], [-12.467, 4.554, 3.117], [-8.311, 4.554, 3.117], [-4.156, 4.554, 3.117], [0.0, 4.554, 3.117], [-14.545, 2.951, 3.117], [-10.389, 2.951, 3.117], [-6.233, 2.951, 3.117], [-2.078, 2.951, 3.117], [-12.467, 0.0, 5.194], [-14.545, 1.348, 5.194], [-8.311, 0.0, 5.194], [-10.389, 1.348, 5.194], [-4.156, 0.0, 5.194], [-6.233, 1.348, 5.194], [0.0, 0.0, 5.194], [-2.078, 1.348, 5.194], [-8.308, 4.523, 7.214], [-4.165, 4.504, 7.225], [-12.457, 4.498, 7.221], [-6.242, 2.964, 7.226], [-10.374, 2.967, 7.223], [-16.624, 4.605, 7.383], [-2.055, 2.954, 7.313], [-14.571, 2.953, 7.315], [-8.308, 5.862, 9.246], [-4.272, 5.84, 9.266], [-12.347, 5.839, 9.255], [-10.327, 1.344, 9.245], [-6.291, 1.347, 9.254], [-2.198, 1.282, 9.348], [-14.427, 1.268, 9.344], [-0.011, 5.866, 9.619], [-15.049, 4.756, 11.558], [-4.738, 4.958, 11.616], [-8.309, 4.966, 11.606], [-1.52, 4.772, 11.576], [-11.87, 4.951, 11.599], [-13.513, 2.068, 11.702], [-3.086, 2.06, 11.728], [-10.072, 2.082, 11.738], [-6.534, 2.08, 11.751], [-16.605, 1.868, 12.168], [-6.543, 5.594, 13.036], [-10.077, 5.598, 13.033], [-3.06, 5.585, 13.164], [-13.539, 5.588, 13.155], [-8.311, 3.276, 13.146], [-16.583, 5.557, 13.241], [-11.813, 3.285, 13.192], [-4.792, 3.286, 13.195], [-1.431, 3.291, 13.345], [-15.14, 3.291, 13.349], [-8.314, 1.002, 13.859], [-11.751, 1.031, 13.918], [-4.862, 1.02, 13.939], [-1.55, 1.072, 14.158], [-15.014, 1.088, 14.149], [-6.6, 3.946, 14.628], [-10.025, 3.951, 14.621], [-3.225, 3.974, 14.778], [-13.361, 3.99, 14.77], [-16.589, 4.032, 14.97], [-6.647, 0.29, 15.486], [-10.01, 0.292, 15.49], [-3.294, 0.316, 15.603], [-13.281, 0.324, 15.615], [-16.573, 0.338, 15.731], [-8.33, 2.633, 15.554], [-11.672, 2.628, 15.625], [-4.945, 2.637, 15.613], [-1.611, 2.66, 15.778], [-14.932, 2.654, 15.792], [-11.626, 4.867, 16.52], [-14.886, 4.913, 16.693], [-1.647, 4.931, 16.687], [-4.995, 4.898, 16.52], [-8.336, 4.888, 16.444], [-9.992, 1.917, 17.132], [-13.24, 1.903, 17.282], [-16.562, 1.949, 17.358], [-3.327, 1.942, 17.244], [-6.678, 1.934, 17.115], [-9.993, 5.588, 18.061], [-13.201, 5.58, 18.178], [-16.552, 5.61, 18.19], [-3.355, 5.602, 18.096], [-6.716, 5.593, 18.021], [-11.604, 3.282, 18.174], [-14.855, 3.262, 18.267], [-1.637, 3.251, 18.224], [-5.036, 3.257, 18.107], [-8.36, 3.275, 18.075], [-11.596, 1.052, 19.122], [-14.87, 1.016, 19.171], [-1.635, 0.999, 19.101], [-5.037, 1.004, 19.018], [-8.36, 1.041, 19.005], [-9.998, 4.013, 19.727], [-13.231, 3.986, 19.829], [-16.546, 3.971, 19.776], [-3.321, 3.941, 19.68], [-6.716, 3.956, 19.64], [-9.984, 0.333, 20.672], [-13.242, 0.317, 20.764], [-16.554, 0.314, 20.7], [-3.314, 0.291, 20.564], [-6.718, 0.301, 20.538], [-11.588, 2.64, 20.78], [-14.892, 2.645, 20.801], [-1.595, 2.65, 20.696], [-5.023, 2.645, 20.59], [-8.393, 2.634, 20.65], [-11.592, 4.874, 21.716], [-14.933, 4.882, 21.718], [-1.639, 4.883, 21.554], [-5.013, 4.886, 21.426], [-8.329, 4.854, 21.544], [-9.928, 1.934, 22.324], [-13.262, 1.95, 22.388], [-16.626, 1.953, 22.305], [-3.317, 1.971, 22.093], [-6.682, 1.953, 22.096]]}}, {"contact_face": "(100)", "contact_strains_percent": [6.0, -6.9], "area_angstrom2": 73.6, "formula": "Al18As37In18Ni48Si40", "electron_barrier_eV": 0.29, "hole_barrier_eV": 1.07, "interface_energy_J_per_m2": 1.16, "k_mesh": [4, 2, 1], "largest_force_eV_per_angstrom": 0.047, "relaxation_settled": true, "thickest_mixed_layer_angstrom": 0.0, "contact_atoms": 88, "contact_atoms_over_3.6_angstrom_from_the_semiconductors": 58, "structure_from_the_learned_potential": {"lattice_angstrom": [[0.0, 5.901, 0.0], [-12.467, 0.0, 0.0], [5.692, 0.291, 39.19]], "species": ["Ni", "Ni", "Ni", "Ni", "Ni", "Ni", "Ni", "Ni", "Si", "Si", "Si", "Si", "Si", "Si", "Si", "Si", "Ni", "Ni", "Ni", "Ni", "Ni", "Ni", "Ni", "Ni", "Al", "Al", "Al", "As", "As", "As", "As", "As", "As", "As", "In", "In", "In", "Al", "Al", "Al", "As", "As", "As", "As", "As", "As", "In", "In", "In", "Al", "As", "Al", "As", "Al", "As", "As", "As", "As", "In", "In", "In", "Al", "As", "Al", "As", "Al", "As", "As", "As", "As", "In", "In", "In", "Al", "As", "Al", "As", "Al", "As", "As", "As", "As", "In", "In", "In", "Al", "Al", "As", "As", "As", "Al", "As", "As", "As", "In", "In", "In", "Ni", "Ni", "Ni", "Ni", "Ni", "Ni", "Ni", "Ni", "Si", "Si", "Si", "Si", "Si", "Si", "Si", "Si", "Ni", "Ni", "Ni", "Ni", "Ni", "Ni", "Ni", "Ni", "Si", "Si", "Si", "Si", "Si", "Si", "Si", "Si", "Ni", "Ni", "Ni", "Ni", "Ni", "Ni", "Ni", "Ni", "Si", "Si", "Si", "Si", "Si", "Si", "Si", "Si", "Ni", "Ni", "Ni", "Ni", "Ni", "Ni", "Ni", "Ni", "Si", "Si", "Si", "Si", "Si", "Si", "Si", "Si"], "cartesian_positions_angstrom": [[-4.634, 5.533, -15.765], [-7.827, 5.529, -15.725], [-6.24, 3.263, -15.701], [-1.587, 5.515, -15.568], [-10.838, 5.508, -15.524], [-9.31, 3.258, -15.496], [-3.132, 3.257, -15.561], [0.028, 3.234, -15.444], [-6.219, 1.055, -14.923], [-9.282, 1.046, -14.627], [-3.156, 1.05, -14.693], [-12.457, 0.974, -14.574], [-4.842, 4.092, -13.972], [-7.584, 4.096, -13.93], [-10.779, 3.952, -13.74], [-1.666, 3.958, -13.796], [-4.828, 0.327, -13.299], [-7.579, 0.33, -13.268], [-6.209, 2.473, -13.167], [-1.65, 0.246, -13.02], [-10.821, 0.242, -12.991], [-8.99, 2.626, -12.974], [-3.437, 2.618, -13.021], [-12.47, 2.586, -12.947], [-9.005, 4.946, -11.828], [-3.44, 4.919, -11.848], [-12.482, 4.851, -11.812], [-1.736, 1.963, -11.539], [-10.728, 1.975, -11.535], [-4.816, 1.594, -11.42], [-7.601, 1.604, -11.395], [-4.071, 4.566, -9.415], [-8.385, 4.576, -9.402], [-12.467, 4.622, -9.32], [-6.23, 3.032, -9.364], [-2.027, 2.986, -9.11], [-10.435, 2.996, -9.11], [-4.176, 5.887, -7.309], [-8.29, 5.894, -7.302], [0.0, 5.904, -7.246], [-6.23, 1.365, -7.326], [-10.382, 1.28, -7.204], [-2.085, 1.276, -7.201], [-8.311, 4.554, -5.194], [-4.156, 4.554, -5.194], [0.0, 4.554, -5.194], [-10.389, 2.951, -5.194], [-6.233, 2.951, -5.194], [-2.078, 2.951, -5.194], [-8.311, 0.0, -3.117], [-10.389, 1.348, -3.117], [-4.156, 0.0, -3.117], [-6.233, 1.348, -3.117], [0.0, 0.0, -3.117], [-2.078, 1.348, -3.117], [-8.311, 4.554, -1.039], [-4.156, 4.554, -1.039], [0.0, 4.554, -1.039], [-10.389, 2.951, -1.039], [-6.233, 2.951, -1.039], [-2.078, 2.951, -1.039], [-8.311, 0.0, 1.039], [-10.389, 1.348, 1.039], [-4.156, 0.0, 1.039], [-6.233, 1.348, 1.039], [0.0, 0.0, 1.039], [-2.078, 1.348, 1.039], [-8.311, 4.554, 3.117], [-4.156, 4.554, 3.117], [0.0, 4.554, 3.117], [-10.389, 2.951, 3.117], [-6.233, 2.951, 3.117], [-2.078, 2.951, 3.117], [-8.311, 0.0, 5.194], [-10.389, 1.348, 5.194], [-4.156, 0.0, 5.194], [-6.233, 1.348, 5.194], [0.0, 0.0, 5.194], [-2.078, 1.348, 5.194], [-4.185, 4.521, 7.242], [-12.437, 4.522, 7.243], [-8.312, 4.576, 7.328], [-2.078, 3.016, 7.192], [-6.278, 2.933, 7.29], [-10.348, 2.933, 7.291], [-4.1, 5.93, 9.23], [-0.054, 5.925, 9.235], [-2.075, 1.443, 9.252], [-6.231, 1.276, 9.355], [-10.395, 1.28, 9.36], [-8.317, 5.79, 9.502], [-8.337, 4.298, 11.565], [-3.882, 5.185, 11.598], [-0.263, 5.186, 11.61], [-5.641, 2.235, 11.692], [-10.994, 2.212, 11.709], [-2.066, 2.309, 11.728], [-2.072, 5.778, 13.041], [-0.295, 3.53, 13.18], [-3.852, 3.526, 13.155], [-11.216, 5.823, 13.224], [-5.428, 5.827, 13.18], [-8.335, 5.788, 13.309], [-6.963, 3.632, 13.33], [-9.708, 3.632, 13.35], [-0.43, 1.292, 13.972], [-3.733, 1.285, 13.929], [-6.896, 1.414, 14.063], [-9.759, 1.416, 14.103], [-2.082, 4.192, 14.656], [-11.338, 4.279, 14.849], [-5.307, 4.274, 14.794], [-8.329, 4.332, 14.999], [-2.091, 0.566, 15.57], [-11.403, 0.598, 15.738], [-5.245, 0.598, 15.679], [-0.501, 2.854, 15.699], [-3.684, 2.848, 15.658], [-8.309, 0.615, 15.83], [-6.784, 2.863, 15.844], [-9.852, 2.866, 15.882], [-9.886, 5.127, 16.823], [-0.554, 5.09, 16.648], [-3.645, 5.08, 16.596], [-6.726, 5.113, 16.772], [-8.291, 2.145, 17.494], [-11.471, 2.148, 17.419], [-2.114, 2.117, 17.28], [-5.172, 2.125, 17.364], [-8.267, 5.831, 18.396], [-11.495, 5.833, 18.343], [-2.142, 5.818, 18.271], [-5.142, 5.821, 18.318], [-9.873, 3.527, 18.436], [-0.608, 3.54, 18.342], [-3.638, 3.553, 18.317], [-6.695, 3.541, 18.417], [-9.863, 1.302, 19.343], [-0.6, 1.325, 19.293], [-3.654, 1.361, 19.282], [-6.691, 1.333, 19.345], [-8.247, 4.275, 20.045], [-11.459, 4.251, 19.989], [-2.157, 4.28, 19.981], [-5.194, 4.314, 20.026], [-8.236, 0.593, 20.985], [-11.438, 0.574, 20.894], [-2.171, 0.589, 20.909], [-5.203, 0.605, 20.995], [-9.823, 2.881, 20.988], [-0.588, 2.883, 20.939], [-3.714, 2.865, 20.995], [-6.696, 2.871, 21.052], [-9.833, 5.083, 21.904], [-0.566, 5.109, 21.852], [-3.695, 5.051, 21.952], [-6.726, 5.077, 22.048], [-8.29, 2.151, 22.674], [-11.417, 2.176, 22.512], [-2.153, 2.162, 22.559], [-5.196, 2.133, 22.724]]}, "structure_relaxed_in_r2scan": {"lattice_angstrom": [[0.0, 5.901, 0.0], [-12.467, 0.0, 0.0], [5.691, 0.273, 39.196]], "species": ["Ni", "Ni", "Ni", "Ni", "Ni", "Ni", "Ni", "Ni", "Si", "Si", "Si", "Si", "Si", "Si", "Si", "Si", "Ni", "Ni", "Ni", "Ni", "Ni", "Ni", "Ni", "Ni", "Al", "Al", "Al", "As", "As", "As", "As", "As", "As", "As", "In", "In", "In", "Al", "Al", "Al", "As", "As", "As", "As", "As", "As", "In", "In", "In", "Al", "As", "Al", "As", "Al", "As", "As", "As", "As", "In", "In", "In", "Al", "As", "Al", "As", "Al", "As", "As", "As", "As", "In", "In", "In", "Al", "As", "Al", "As", "Al", "As", "As", "As", "As", "In", "In", "In", "Al", "Al", "As", "As", "As", "Al", "As", "As", "As", "In", "In", "In", "Ni", "Ni", "Ni", "Ni", "Ni", "Ni", "Ni", "Ni", "Si", "Si", "Si", "Si", "Si", "Si", "Si", "Si", "Ni", "Ni", "Ni", "Ni", "Ni", "Ni", "Ni", "Ni", "Si", "Si", "Si", "Si", "Si", "Si", "Si", "Si", "Ni", "Ni", "Ni", "Ni", "Ni", "Ni", "Ni", "Ni", "Si", "Si", "Si", "Si", "Si", "Si", "Si", "Si", "Ni", "Ni", "Ni", "Ni", "Ni", "Ni", "Ni", "Ni", "Si", "Si", "Si", "Si", "Si", "Si", "Si", "Si"], "cartesian_positions_angstrom": [[-4.681, 5.547, -15.762], [-7.781, 5.53, -15.7], [-6.25, 3.288, -15.7], [-1.551, 5.536, -15.557], [-10.861, 5.524, -15.505], [-9.284, 3.286, -15.494], [-3.146, 3.277, -15.579], [0.035, 3.249, -15.456], [-6.224, 1.095, -14.884], [-9.267, 1.054, -14.618], [-3.159, 1.061, -14.71], [-12.449, 1.012, -14.56], [-4.838, 4.1, -13.955], [-7.588, 4.104, -13.885], [-10.774, 3.969, -13.725], [-1.661, 3.967, -13.788], [-4.792, 0.345, -13.323], [-7.587, 0.346, -13.262], [-6.2, 2.49, -13.124], [-1.677, 0.262, -13.052], [-10.8, 0.265, -13.006], [-9.039, 2.644, -12.98], [-3.393, 2.636, -13.05], [-12.462, 2.63, -12.947], [-9.006, 4.958, -11.831], [-3.443, 4.918, -11.868], [-12.482, 4.899, -11.837], [-1.737, 1.952, -11.553], [-10.732, 1.957, -11.527], [-4.772, 1.581, -11.427], [-7.644, 1.598, -11.38], [-4.079, 4.546, -9.423], [-8.398, 4.567, -9.394], [-12.477, 4.604, -9.322], [-6.244, 3.007, -9.397], [-2.034, 2.964, -9.121], [-10.439, 2.982, -9.108], [-4.176, 5.878, -7.321], [-8.295, 5.891, -7.308], [-0.004, 5.893, -7.257], [-6.232, 1.363, -7.322], [-10.39, 1.278, -7.193], [-2.087, 1.273, -7.195], [-8.311, 4.554, -5.194], [-4.156, 4.554, -5.194], [0.0, 4.554, -5.194], [-10.389, 2.951, -5.194], [-6.233, 2.951, -5.194], [-2.078, 2.951, -5.194], [-8.311, 0.0, -3.117], [-10.389, 1.348, -3.117], [-4.156, 0.0, -3.117], [-6.233, 1.348, -3.117], [0.0, 0.0, -3.117], [-2.078, 1.348, -3.117], [-8.311, 4.554, -1.039], [-4.156, 4.554, -1.039], [0.0, 4.554, -1.039], [-10.389, 2.951, -1.039], [-6.233, 2.951, -1.039], [-2.078, 2.951, -1.039], [-8.311, 0.0, 1.039], [-10.389, 1.348, 1.039], [-4.156, 0.0, 1.039], [-6.233, 1.348, 1.039], [0.0, 0.0, 1.039], [-2.078, 1.348, 1.039], [-8.311, 4.554, 3.117], [-4.156, 4.554, 3.117], [0.0, 4.554, 3.117], [-10.389, 2.951, 3.117], [-6.233, 2.951, 3.117], [-2.078, 2.951, 3.117], [-8.311, 0.0, 5.194], [-10.389, 1.348, 5.194], [-4.156, 0.0, 5.194], [-6.233, 1.348, 5.194], [0.0, 0.0, 5.194], [-2.078, 1.348, 5.194], [-4.181, 4.508, 7.225], [-12.44, 4.512, 7.229], [-8.314, 4.582, 7.329], [-2.075, 2.998, 7.212], [-6.282, 2.928, 7.305], [-10.344, 2.927, 7.309], [-4.104, 5.908, 9.23], [-0.049, 5.901, 9.243], [-2.074, 1.415, 9.257], [-6.223, 1.264, 9.347], [-10.408, 1.271, 9.361], [-8.32, 5.79, 9.541], [-8.346, 4.273, 11.57], [-3.901, 5.165, 11.599], [-0.241, 5.161, 11.625], [-5.62, 2.23, 11.691], [-11.009, 2.204, 11.722], [-2.065, 2.321, 11.737], [-2.077, 5.787, 13.022], [-0.297, 3.517, 13.201], [-3.856, 3.518, 13.16], [-11.21, 5.83, 13.246], [-5.441, 5.827, 13.185], [-8.336, 5.804, 13.286], [-6.94, 3.628, 13.328], [-9.74, 3.632, 13.369], [-0.444, 1.279, 13.929], [-3.736, 1.275, 13.874], [-6.892, 1.42, 14.034], [-9.758, 1.425, 14.086], [-2.089, 4.214, 14.621], [-11.352, 4.27, 14.852], [-5.301, 4.263, 14.783], [-8.32, 4.358, 14.949], [-2.104, 0.562, 15.56], [-11.412, 0.602, 15.735], [-5.233, 0.608, 15.668], [-0.552, 2.853, 15.687], [-3.64, 2.84, 15.635], [-8.302, 0.626, 15.835], [-6.822, 2.872, 15.826], [-9.809, 2.888, 15.874], [-9.883, 5.155, 16.819], [-0.574, 5.11, 16.653], [-3.646, 5.087, 16.598], [-6.712, 5.13, 16.766], [-8.28, 2.164, 17.502], [-11.47, 2.171, 17.386], [-2.127, 2.129, 17.277], [-5.174, 2.152, 17.321], [-8.26, 5.837, 18.391], [-11.497, 5.839, 18.344], [-2.157, 5.826, 18.284], [-5.135, 5.827, 18.325], [-9.879, 3.538, 18.422], [-0.605, 3.547, 18.335], [-3.663, 3.567, 18.332], [-6.675, 3.558, 18.42], [-9.869, 1.299, 19.34], [-0.602, 1.318, 19.289], [-3.661, 1.373, 19.274], [-6.682, 1.335, 19.345], [-8.246, 4.274, 20.038], [-11.459, 4.243, 19.982], [-2.164, 4.283, 19.973], [-5.185, 4.321, 20.032], [-8.24, 0.6, 20.979], [-11.44, 0.58, 20.908], [-2.189, 0.602, 20.911], [-5.18, 0.616, 20.982], [-9.816, 2.886, 20.988], [-0.603, 2.882, 20.929], [-3.709, 2.871, 20.99], [-6.688, 2.88, 21.047], [-9.833, 5.104, 21.922], [-0.58, 5.118, 21.837], [-3.686, 5.071, 21.989], [-6.717, 5.097, 22.051], [-8.282, 2.168, 22.665], [-11.435, 2.197, 22.506], [-2.155, 2.168, 22.562], [-5.183, 2.144, 22.721]]}}, {"contact_face": "(110)", "contact_strains_percent": [6.0, 2.1], "area_angstrom2": 73.6, "formula": "Al18As39In21Ni45Si40", "electron_barrier_eV": 0.43, "hole_barrier_eV": 0.93, "interface_energy_J_per_m2": 0.96, "k_mesh": [4, 2, 1], "largest_force_eV_per_angstrom": 0.042, "relaxation_settled": true, "thickest_mixed_layer_angstrom": 0.0, "contact_atoms": 85, "contact_atoms_over_3.6_angstrom_from_the_semiconductors": 54, "structure_from_the_learned_potential": {"lattice_angstrom": [[0.0, 5.901, 0.0], [-12.467, 0.0, 0.0], [-4.679, 2.619, 41.079]], "species": ["Si", "Si", "Ni", "Ni", "Ni", "Ni", "Si", "Si", "Si", "Si", "Ni", "Ni", "Ni", "Ni", "Si", "Si", "Si", "Si", "Ni", "Ni", "Ni", "Ni", "Ni", "As", "As", "In", "In", "As", "In", "Al", "Al", "As", "As", "As", "Al", "As", "As", "In", "As", "In", "In", "Al", "Al", "Al", "As", "As", "As", "As", "As", "As", "In", "In", "In", "Al", "As", "Al", "As", "Al", "As", "As", "As", "As", "In", "In", "In", "Al", "As", "Al", "As", "Al", "As", "As", "As", "As", "In", "In", "In", "Al", "As", "Al", "As", "Al", "As", "As", "As", "As", "In", "In", "In", "Al", "Al", "Al", "As", "As", "As", "As", "As", "In", "In", "As", "In", "Ni", "Ni", "Ni", "Si", "Si", "Si", "Si", "Ni", "Ni", "Ni", "Ni", "Ni", "Si", "Si", "Si", "Si", "Ni", "Ni", "Ni", "Ni", "Si", "Si", "Si", "Si", "Ni", "Ni", "Ni", "Ni", "Si", "Si", "Si", "Si", "Ni", "Ni", "Ni", "Ni", "Si", "Si", "Si", "Si", "Ni", "Ni", "Ni", "Ni", "Si", "Si", "Si", "Si", "Ni", "Ni", "Ni", "Ni", "Si", "Si", "Si", "Si", "Ni", "Ni", "Ni", "Ni", "Si", "Si"], "cartesian_positions_angstrom": [[-5.71, 0.833, -18.108], [-11.928, 0.71, -18.156], [-0.298, 2.984, -17.677], [-6.523, 3.078, -17.574], [-9.657, 5.991, -17.565], [-3.439, 5.945, -17.585], [-10.56, 3.758, -17.167], [-4.27, 3.767, -17.139], [-1.808, 4.48, -16.85], [-7.984, 4.61, -16.609], [-8.85, 2.414, -16.415], [-2.608, 2.277, -16.442], [-5.779, 5.332, -16.351], [-12.103, 5.248, -16.254], [-0.472, 1.464, -15.943], [-6.481, 1.664, -15.786], [-10.442, 0.939, -15.531], [-4.118, 0.816, -15.462], [-11.52, 2.951, -15.211], [-9.822, 4.666, -15.177], [-8.155, 0.463, -15.056], [-1.944, 5.926, -15.102], [-4.704, 2.975, -15.055], [-0.205, 4.648, -13.899], [-3.983, 4.913, -13.846], [-2.121, 2.715, -13.858], [-9.651, 2.56, -13.515], [-8.202, 4.823, -13.325], [-6.492, 2.793, -13.322], [-0.007, 5.873, -11.641], [-4.141, 5.909, -11.517], [-2.072, 1.38, -11.573], [-10.396, 1.318, -11.362], [-6.241, 1.289, -11.245], [-8.348, 5.882, -11.141], [-0.02, 4.606, -9.468], [-4.106, 4.572, -9.415], [-2.05, 2.942, -9.431], [-8.314, 4.464, -9.194], [-10.459, 2.968, -9.317], [-6.164, 2.977, -9.252], [-0.021, 5.886, -7.3], [-4.122, 5.892, -7.287], [-8.321, 5.923, -7.223], [-2.069, 1.372, -7.315], [-10.419, 1.338, -7.269], [-6.209, 1.319, -7.24], [-8.311, 4.554, -5.194], [-4.156, 4.554, -5.194], [0.0, 4.554, -5.194], [-10.389, 2.951, -5.194], [-6.233, 2.951, -5.194], [-2.078, 2.951, -5.194], [-8.311, 0.0, -3.117], [-10.389, 1.348, -3.117], [-4.156, 0.0, -3.117], [-6.233, 1.348, -3.117], [0.0, 0.0, -3.117], [-2.078, 1.348, -3.117], [-8.311, 4.554, -1.039], [-4.156, 4.554, -1.039], [0.0, 4.554, -1.039], [-10.389, 2.951, -1.039], [-6.233, 2.951, -1.039], [-2.078, 2.951, -1.039], [-8.311, 0.0, 1.039], [-10.389, 1.348, 1.039], [-4.156, 0.0, 1.039], [-6.233, 1.348, 1.039], [0.0, 0.0, 1.039], [-2.078, 1.348, 1.039], [-8.311, 4.554, 3.117], [-4.156, 4.554, 3.117], [0.0, 4.554, 3.117], [-10.389, 2.951, 3.117], [-6.233, 2.951, 3.117], [-2.078, 2.951, 3.117], [-8.311, 0.0, 5.194], [-10.389, 1.348, 5.194], [-4.156, 0.0, 5.194], [-6.233, 1.348, 5.194], [0.0, 0.0, 5.194], [-2.078, 1.348, 5.194], [-4.131, 4.52, 7.221], [-12.464, 4.554, 7.269], [-8.333, 4.539, 7.291], [-6.248, 2.973, 7.257], [-2.044, 2.933, 7.287], [-10.406, 2.922, 7.303], [-4.101, 5.953, 9.192], [-0.044, 5.868, 9.351], [-8.332, 5.851, 9.372], [-6.23, 1.294, 9.294], [-10.408, 1.287, 9.386], [-2.067, 1.409, 9.438], [-4.118, 4.59, 11.235], [-0.047, 4.493, 11.421], [-6.1, 2.582, 11.525], [-10.553, 2.706, 11.586], [-8.398, 4.72, 11.668], [-2.124, 2.774, 11.755], [-6.113, 4.974, 12.507], [-8.302, 2.683, 13.002], [-11.348, 5.716, 12.994], [-4.218, 6.054, 13.162], [-9.179, 0.559, 13.244], [-0.381, 1.259, 13.552], [-6.777, 1.085, 13.682], [-2.5, 1.43, 13.94], [-4.795, 2.129, 14.163], [-10.777, 2.004, 14.155], [-1.245, 4.987, 14.106], [-7.687, 4.951, 14.314], [-11.619, 4.148, 14.562], [-5.454, 4.264, 14.583], [-2.925, 3.498, 14.817], [-9.186, 3.416, 15.002], [-9.991, 5.629, 15.343], [-3.702, 5.625, 15.393], [-0.679, 2.701, 15.415], [-6.939, 2.66, 15.469], [-1.447, 0.465, 15.876], [-7.754, 0.464, 16.024], [-5.228, 1.265, 16.256], [-11.454, 1.285, 16.269], [-6.032, 4.955, 16.75], [-12.269, 4.955, 16.727], [-2.966, 2.004, 16.688], [-9.208, 2.014, 16.824], [-3.755, 4.204, 17.199], [-10.022, 4.273, 17.273], [-7.504, 3.411, 17.629], [-1.26, 3.382, 17.587], [-8.304, 5.635, 18.174], [-2.084, 5.621, 18.029], [-5.223, 2.682, 18.092], [-11.462, 2.679, 18.143], [-6.038, 0.475, 18.576], [-12.296, 0.451, 18.592], [-3.519, 1.283, 18.886], [-9.788, 1.277, 18.988], [-4.353, 4.957, 19.365], [-10.603, 4.968, 19.458], [-1.271, 2.012, 19.465], [-7.501, 2.006, 19.479], [-2.1, 4.24, 19.912], [-8.338, 4.204, 19.961], [-5.806, 3.417, 20.249], [-12.064, 3.41, 20.32], [-6.646, 5.624, 20.722], [-0.415, 5.639, 20.772], [-3.558, 2.664, 20.745], [-9.811, 2.686, 20.814], [-4.36, 0.432, 21.23], [-10.626, 0.469, 21.313], [-1.856, 1.309, 21.655], [-8.112, 1.269, 21.634], [-2.673, 4.953, 22.118], [-8.911, 4.959, 22.115], [-12.074, 2.03, 22.205], [-5.856, 1.964, 22.044], [-0.406, 4.263, 22.635], [-6.65, 4.183, 22.548]]}, "structure_relaxed_in_r2scan": {"lattice_angstrom": [[0.0, 5.901, 0.0], [-12.467, 0.0, 0.0], [-4.641, 2.63, 41.084]], "species": ["Si", "Si", "Ni", "Ni", "Ni", "Ni", "Si", "Si", "Si", "Si", "Ni", "Ni", "Ni", "Ni", "Si", "Si", "Si", "Si", "Ni", "Ni", "Ni", "Ni", "Ni", "As", "As", "In", "In", "As", "In", "Al", "Al", "As", "As", "As", "Al", "As", "As", "In", "As", "In", "In", "Al", "Al", "Al", "As", "As", "As", "As", "As", "As", "In", "In", "In", "Al", "As", "Al", "As", "Al", "As", "As", "As", "As", "In", "In", "In", "Al", "As", "Al", "As", "Al", "As", "As", "As", "As", "In", "In", "In", "Al", "As", "Al", "As", "Al", "As", "As", "As", "As", "In", "In", "In", "Al", "Al", "Al", "As", "As", "As", "As", "As", "In", "In", "As", "In", "Ni", "Ni", "Ni", "Si", "Si", "Si", "Si", "Ni", "Ni", "Ni", "Ni", "Ni", "Si", "Si", "Si", "Si", "Ni", "Ni", "Ni", "Ni", "Si", "Si", "Si", "Si", "Ni", "Ni", "Ni", "Ni", "Si", "Si", "Si", "Si", "Ni", "Ni", "Ni", "Ni", "Si", "Si", "Si", "Si", "Ni", "Ni", "Ni", "Ni", "Si", "Si", "Si", "Si", "Ni", "Ni", "Ni", "Ni", "Si", "Si", "Si", "Si", "Ni", "Ni", "Ni", "Ni", "Si", "Si"], "cartesian_positions_angstrom": [[-5.734, 0.812, -18.117], [-11.96, 0.706, -18.185], [-0.322, 2.971, -17.692], [-6.546, 3.073, -17.541], [-9.692, 5.976, -17.568], [-3.459, 5.937, -17.582], [-10.567, 3.741, -17.173], [-4.278, 3.744, -17.16], [-1.817, 4.468, -16.844], [-7.998, 4.628, -16.597], [-8.865, 2.426, -16.392], [-2.606, 2.279, -16.427], [-5.769, 5.347, -16.344], [-12.095, 5.244, -16.306], [-0.463, 1.464, -15.933], [-6.504, 1.648, -15.772], [-10.433, 0.936, -15.531], [-4.105, 0.811, -15.439], [-11.482, 2.931, -15.228], [-9.845, 4.684, -15.149], [-8.162, 0.462, -15.015], [-1.93, 5.916, -15.111], [-4.728, 2.966, -15.088], [-0.127, 4.652, -13.922], [-3.983, 4.91, -13.828], [-2.096, 2.734, -13.884], [-9.617, 2.541, -13.521], [-8.206, 4.816, -13.297], [-6.479, 2.802, -13.323], [0.005, 5.88, -11.665], [-4.144, 5.924, -11.523], [-2.066, 1.385, -11.58], [-10.399, 1.329, -11.352], [-6.245, 1.301, -11.233], [-8.354, 5.907, -11.141], [-0.022, 4.614, -9.469], [-4.103, 4.579, -9.41], [-2.046, 2.939, -9.444], [-8.312, 4.475, -9.193], [-10.455, 2.981, -9.325], [-6.165, 2.988, -9.256], [-0.017, 5.892, -7.308], [-4.121, 5.896, -7.291], [-8.317, 5.929, -7.227], [-2.067, 1.379, -7.312], [-10.414, 1.349, -7.269], [-6.207, 1.33, -7.238], [-8.311, 4.554, -5.194], [-4.156, 4.554, -5.194], [0.0, 4.554, -5.194], [-10.389, 2.951, -5.194], [-6.233, 2.951, -5.194], [-2.078, 2.951, -5.194], [-8.311, 0.0, -3.117], [-10.389, 1.348, -3.117], [-4.156, 0.0, -3.117], [-6.233, 1.348, -3.117], [0.0, 0.0, -3.117], [-2.078, 1.348, -3.117], [-8.311, 4.554, -1.039], [-4.156, 4.554, -1.039], [0.0, 4.554, -1.039], [-10.389, 2.951, -1.039], [-6.233, 2.951, -1.039], [-2.078, 2.951, -1.039], [-8.311, 0.0, 1.039], [-10.389, 1.348, 1.039], [-4.156, 0.0, 1.039], [-6.233, 1.348, 1.039], [0.0, 0.0, 1.039], [-2.078, 1.348, 1.039], [-8.311, 4.554, 3.117], [-4.156, 4.554, 3.117], [0.0, 4.554, 3.117], [-10.389, 2.951, 3.117], [-6.233, 2.951, 3.117], [-2.078, 2.951, 3.117], [-8.311, 0.0, 5.194], [-10.389, 1.348, 5.194], [-4.156, 0.0, 5.194], [-6.233, 1.348, 5.194], [0.0, 0.0, 5.194], [-2.078, 1.348, 5.194], [-4.137, 4.518, 7.212], [-12.457, 4.546, 7.259], [-8.324, 4.542, 7.286], [-6.246, 2.964, 7.268], [-2.047, 2.936, 7.293], [-10.392, 2.919, 7.312], [-4.106, 5.951, 9.196], [-0.03, 5.875, 9.344], [-8.316, 5.845, 9.393], [-6.225, 1.306, 9.307], [-10.394, 1.289, 9.382], [-2.062, 1.407, 9.42], [-4.093, 4.579, 11.223], [-0.047, 4.501, 11.406], [-6.079, 2.624, 11.555], [-10.59, 2.687, 11.615], [-8.35, 4.679, 11.67], [-2.1, 2.767, 11.761], [-6.076, 5.063, 12.489], [-8.345, 2.636, 12.982], [-11.374, 5.692, 13.02], [-4.169, 6.068, 13.135], [-9.209, 0.51, 13.226], [-0.384, 1.252, 13.546], [-6.797, 1.095, 13.672], [-2.499, 1.433, 13.921], [-4.803, 2.106, 14.191], [-10.782, 1.986, 14.169], [-1.253, 4.984, 14.163], [-7.684, 4.939, 14.296], [-11.622, 4.124, 14.573], [-5.438, 4.252, 14.545], [-2.943, 3.493, 14.815], [-9.181, 3.398, 14.984], [-10.007, 5.612, 15.338], [-3.718, 5.636, 15.39], [-0.691, 2.684, 15.414], [-6.938, 2.652, 15.462], [-1.46, 0.473, 15.886], [-7.768, 0.437, 16.028], [-5.223, 1.266, 16.258], [-11.462, 1.298, 16.285], [-6.017, 4.947, 16.746], [-12.267, 4.962, 16.726], [-2.95, 2.018, 16.683], [-9.209, 2.009, 16.812], [-3.729, 4.212, 17.194], [-10.026, 4.281, 17.276], [-7.499, 3.392, 17.621], [-1.234, 3.368, 17.596], [-8.293, 5.626, 18.18], [-2.057, 5.62, 18.058], [-5.224, 2.683, 18.083], [-11.432, 2.671, 18.181], [-6.048, 0.479, 18.563], [-12.278, 0.437, 18.6], [-3.509, 1.285, 18.872], [-9.768, 1.268, 18.987], [-4.369, 4.964, 19.33], [-10.587, 4.967, 19.479], [-1.261, 2.018, 19.485], [-7.493, 2.007, 19.501], [-2.112, 4.234, 19.904], [-8.329, 4.192, 19.956], [-5.804, 3.418, 20.245], [-12.066, 3.416, 20.335], [-6.65, 5.617, 20.707], [-0.437, 5.629, 20.757], [-3.571, 2.661, 20.717], [-9.829, 2.68, 20.794], [-4.371, 0.418, 21.214], [-10.654, 0.467, 21.331], [-1.875, 1.309, 21.658], [-8.12, 1.282, 21.632], [-2.678, 4.951, 22.089], [-8.937, 4.96, 22.073], [-12.095, 2.04, 22.2], [-5.857, 1.973, 22.035], [-0.41, 4.291, 22.653], [-6.662, 4.211, 22.553]]}}, {"contact_face": "(001)", "contact_strains_percent": [1.5, -5.8], "area_angstrom2": 49.0, "formula": "Al13As27In12Ni36Si30", "electron_barrier_eV": 0.44, "hole_barrier_eV": 0.92, "interface_energy_J_per_m2": 1.22, "k_mesh": [4, 4, 1], "largest_force_eV_per_angstrom": 0.092, "relaxation_settled": true, "thickest_mixed_layer_angstrom": 0.0, "contact_atoms": 66, "contact_atoms_over_3.6_angstrom_from_the_semiconductors": 42, "structure_from_the_learned_potential": {"lattice_angstrom": [[0.0, 5.901, 0.0], [-8.311, 0.0, 0.0], [-3.746, 2.551, 42.444]], "species": ["Ni", "Ni", "Ni", "Si", "Si", "Si", "Si", "Si", "Si", "Ni", "Ni", "Ni", "Ni", "Ni", "Ni", "Al", "As", "Al", "As", "As", "As", "In", "In", "Al", "Al", "As", "As", "As", "As", "In", "In", "Al", "As", "Al", "As", "As", "As", "In", "In", "Al", "As", "Al", "As", "As", "As", "In", "In", "Al", "As", "Al", "As", "As", "As", "In", "In", "Al", "Al", "As", "As", "As", "In", "In", "As", "Al", "As", "As", "As", "Ni", "Ni", "Ni", "Ni", "Ni", "Ni", "Si", "Si", "Si", "Si", "Si", "Si", "Ni", "Ni", "Ni", "Ni", "Ni", "Ni", "Si", "Si", "Si", "Si", "Si", "Si", "Ni", "Ni", "Ni", "Ni", "Ni", "Ni", "Si", "Si", "Si", "Si", "Si", "Si", "Ni", "Ni", "Ni", "Ni", "Ni", "Ni", "Si", "Si", "Si", "Si", "Si", "Si", "Ni", "Ni", "Ni"], "cartesian_positions_angstrom": [[-4.029, 4.621, -15.614], [-1.189, 0.719, -15.581], [-6.8, 2.69, -15.506], [-4.545, 2.452, -14.932], [-7.317, 0.51, -14.806], [-1.81, 4.509, -14.837], [-2.127, 2.058, -14.118], [-4.652, 5.906, -13.848], [-7.722, 3.93, -13.702], [-5.468, 3.748, -13.376], [-2.392, 5.904, -13.128], [-8.302, 1.7, -13.116], [-6.654, 5.774, -12.761], [-3.91, 1.922, -12.752], [-1.492, 3.655, -12.728], [-3.709, 4.353, -11.852], [-6.177, 1.995, -11.891], [-0.452, 5.523, -11.632], [-1.913, 1.741, -11.41], [-4.182, 4.55, -9.399], [-0.007, 4.654, -9.331], [-6.29, 2.968, -9.422], [-2.069, 3.06, -9.06], [-4.182, 5.89, -7.299], [-8.267, 5.92, -7.235], [-6.226, 1.381, -7.322], [-2.075, 1.272, -7.206], [-4.156, 4.554, -5.194], [0.0, 4.554, -5.194], [-6.233, 2.951, -5.194], [-2.078, 2.951, -5.194], [-4.156, 0.0, -3.117], [-6.233, 1.348, -3.117], [0.0, 0.0, -3.117], [-2.078, 1.348, -3.117], [-4.156, 4.554, -1.039], [0.0, 4.554, -1.039], [-6.233, 2.951, -1.039], [-2.078, 2.951, -1.039], [-4.156, 0.0, 1.039], [-6.233, 1.348, 1.039], [0.0, 0.0, 1.039], [-2.078, 1.348, 1.039], [-4.156, 4.554, 3.117], [0.0, 4.554, 3.117], [-6.233, 2.951, 3.117], [-2.078, 2.951, 3.117], [-4.156, 0.0, 5.194], [-6.233, 1.348, 5.194], [0.0, 0.0, 5.194], [-2.078, 1.348, 5.194], [-8.303, 4.517, 7.232], [-4.168, 4.567, 7.306], [-2.107, 2.961, 7.258], [-6.21, 2.929, 7.287], [-0.032, 5.935, 9.223], [-4.148, 5.865, 9.418], [-2.11, 1.336, 9.334], [-6.225, 1.309, 9.396], [-0.02, 4.584, 11.223], [-6.264, 2.982, 11.394], [-2.005, 2.885, 11.438], [-4.101, 4.461, 11.511], [-0.213, 5.366, 13.535], [-1.622, 1.517, 13.72], [-4.298, 5.164, 13.957], [-6.72, 2.838, 14.026], [-0.636, 3.33, 14.868], [-6.492, 5.09, 14.879], [-3.62, 1.306, 14.877], [-2.196, 5.237, 15.236], [-7.835, 1.212, 15.309], [-4.902, 3.32, 15.432], [-2.671, 3.099, 15.94], [-5.611, 1.097, 15.954], [-8.326, 5.01, 16.17], [-3.109, 0.598, 16.952], [-0.309, 2.546, 17.016], [-5.873, 4.546, 17.052], [-3.642, 4.327, 17.647], [-0.902, 0.409, 17.703], [-6.399, 2.361, 17.7], [-5.024, 0.408, 18.255], [-2.266, 2.362, 18.232], [-7.81, 4.321, 18.323], [-7.262, 0.619, 18.931], [-4.48, 2.59, 18.92], [-1.744, 4.541, 18.932], [-6.882, 3.028, 19.91], [-4.129, 5.018, 19.865], [-1.37, 1.084, 19.888], [-0.814, 3.265, 20.549], [-6.366, 5.229, 20.55], [-3.593, 1.3, 20.544], [-7.753, 1.292, 21.152], [-4.957, 3.278, 21.147], [-2.214, 5.23, 21.147], [-5.516, 1.083, 21.796], [-2.73, 3.038, 21.807], [-8.29, 5.005, 21.804], [-0.339, 2.575, 22.77], [-5.88, 4.56, 22.758], [-3.131, 0.623, 22.755], [-6.406, 2.378, 23.41], [-3.639, 4.331, 23.419], [-0.909, 0.377, 23.414], [-5.044, 0.397, 24.012], [-2.263, 2.36, 24.022], [-7.805, 4.331, 24.014], [-7.292, 0.64, 24.63], [-4.481, 2.573, 24.691], [-1.728, 4.535, 24.717], [-6.904, 3.044, 25.642], [-4.105, 5.034, 25.627], [-1.394, 1.058, 25.643], [-0.839, 3.24, 26.338], [-6.346, 5.257, 26.208], [-3.592, 1.305, 26.366]]}, "structure_relaxed_in_r2scan": {"lattice_angstrom": [[0.0, 5.901, 0.0], [-8.311, 0.0, 0.0], [-3.702, 2.592, 42.376]], "species": ["Ni", "Ni", "Ni", "Si", "Si", "Si", "Si", "Si", "Si", "Ni", "Ni", "Ni", "Ni", "Ni", "Ni", "Al", "As", "Al", "As", "As", "As", "In", "In", "Al", "Al", "As", "As", "As", "As", "In", "In", "Al", "As", "Al", "As", "As", "As", "In", "In", "Al", "As", "Al", "As", "As", "As", "In", "In", "Al", "As", "Al", "As", "As", "As", "In", "In", "Al", "Al", "As", "As", "As", "In", "In", "As", "Al", "As", "As", "As", "Ni", "Ni", "Ni", "Ni", "Ni", "Ni", "Si", "Si", "Si", "Si", "Si", "Si", "Ni", "Ni", "Ni", "Ni", "Ni", "Ni", "Si", "Si", "Si", "Si", "Si", "Si", "Ni", "Ni", "Ni", "Ni", "Ni", "Ni", "Si", "Si", "Si", "Si", "Si", "Si", "Ni", "Ni", "Ni", "Ni", "Ni", "Ni", "Si", "Si", "Si", "Si", "Si", "Si", "Ni", "Ni", "Ni"], "cartesian_positions_angstrom": [[-4.094, 4.566, -15.626], [-1.2, 0.711, -15.566], [-6.85, 2.652, -15.479], [-4.566, 2.399, -14.945], [-7.322, 0.45, -14.805], [-1.876, 4.514, -14.832], [-2.15, 2.081, -14.125], [-4.615, 5.866, -13.854], [-7.726, 3.927, -13.695], [-5.462, 3.736, -13.408], [-2.36, 5.941, -13.115], [-8.313, 1.674, -13.144], [-6.64, 5.763, -12.765], [-3.933, 1.903, -12.756], [-1.48, 3.655, -12.741], [-3.678, 4.349, -11.885], [-6.184, 2.017, -11.912], [-0.478, 5.5, -11.62], [-1.917, 1.76, -11.404], [-4.176, 4.555, -9.42], [0.011, 4.672, -9.308], [-6.281, 2.977, -9.439], [-2.049, 3.076, -9.075], [-4.177, 5.888, -7.316], [-8.266, 5.938, -7.235], [-6.217, 1.392, -7.322], [-2.074, 1.291, -7.209], [-4.156, 4.554, -5.194], [0.0, 4.554, -5.194], [-6.233, 2.951, -5.194], [-2.078, 2.951, -5.194], [-4.156, 0.0, -3.117], [-6.233, 1.348, -3.117], [0.0, 0.0, -3.117], [-2.078, 1.348, -3.117], [-4.156, 4.554, -1.039], [0.0, 4.554, -1.039], [-6.233, 2.951, -1.039], [-2.078, 2.951, -1.039], [-4.156, 0.0, 1.039], [-6.233, 1.348, 1.039], [0.0, 0.0, 1.039], [-2.078, 1.348, 1.039], [-4.156, 4.554, 3.117], [0.0, 4.554, 3.117], [-6.233, 2.951, 3.117], [-2.078, 2.951, 3.117], [-4.156, 0.0, 5.194], [-6.233, 1.348, 5.194], [0.0, 0.0, 5.194], [-2.078, 1.348, 5.194], [-8.3, 4.521, 7.228], [-4.169, 4.574, 7.306], [-2.106, 2.967, 7.27], [-6.207, 2.928, 7.306], [-0.02, 5.929, 9.243], [-4.153, 5.878, 9.433], [-2.1, 1.34, 9.328], [-6.23, 1.329, 9.415], [-0.01, 4.591, 11.24], [-6.254, 2.996, 11.445], [-1.997, 2.904, 11.424], [-4.093, 4.476, 11.53], [-0.294, 5.377, 13.555], [-1.669, 1.585, 13.703], [-4.315, 5.159, 14.001], [-6.694, 2.766, 14.088], [-0.608, 3.334, 14.879], [-6.523, 5.061, 14.886], [-3.641, 1.294, 14.888], [-2.22, 5.197, 15.317], [-7.877, 1.187, 15.34], [-4.904, 3.322, 15.498], [-2.648, 3.064, 15.947], [-5.636, 1.081, 15.97], [-8.33, 4.987, 16.201], [-3.142, 0.598, 16.968], [-0.286, 2.54, 17.049], [-5.883, 4.568, 17.075], [-3.636, 4.314, 17.647], [-0.915, 0.396, 17.702], [-6.364, 2.375, 17.725], [-5.022, 0.395, 18.313], [-2.267, 2.339, 18.265], [-7.797, 4.321, 18.384], [-7.274, 0.648, 18.915], [-4.477, 2.611, 18.941], [-1.755, 4.543, 18.924], [-6.862, 3.006, 19.94], [-4.116, 4.996, 19.884], [-1.368, 1.066, 19.894], [-0.811, 3.266, 20.518], [-6.376, 5.232, 20.514], [-3.592, 1.298, 20.528], [-7.772, 1.285, 21.171], [-4.952, 3.285, 21.184], [-2.212, 5.234, 21.169], [-5.514, 1.07, 21.757], [-2.712, 3.018, 21.775], [-8.275, 4.974, 21.779], [-0.339, 2.589, 22.768], [-5.896, 4.584, 22.744], [-3.139, 0.634, 22.758], [-6.391, 2.382, 23.36], [-3.644, 4.324, 23.346], [-0.906, 0.372, 23.339], [-5.05, 0.398, 23.994], [-2.258, 2.36, 24.009], [-7.798, 4.321, 24.002], [-7.309, 0.657, 24.561], [-4.484, 2.598, 24.635], [-1.74, 4.558, 24.644], [-6.889, 3.028, 25.626], [-4.084, 5.038, 25.576], [-1.391, 1.03, 25.589], [-0.838, 3.252, 26.233], [-6.339, 5.262, 26.102], [-3.589, 1.334, 26.274]]}}], "notes_on_the_results": {"notes": ["in cell 4 the two interfaces together are rich in the semiconductor's anions, as the search could choose among a face's endings and add atoms; a real contact with fewer to draw on could have another barrier", "the search could add or remove atoms at the chemical potentials given, as if from a reservoir, and the interface energy includes what that gained; had the two crystals been their only source, with pure elements left over or the alloy's proportions shifted, the same cells would give 1.56 J/m², or less if those elements reacted in turn"]}, "run_times": ["structure search with the learned potential PET-MAD, 7 runs (118 to 217 atoms): 480 to 1,074 s each on 16 vCPUs (AMD EPYC, Intel Xeon).", "r²SCAN relaxation in our DFT code (217 atoms): 344 s on 60 vCPUs (Intel Xeon).", "r²SCAN single point in our DFT code (217 atoms): 945 s on 60 vCPUs (Intel Xeon).", "r²SCAN relaxation in our DFT code, 3 runs (118 to 163 atoms): 139 to 236 s each on 16 vCPUs (Intel Xeon).", "r²SCAN single point in our DFT code, 3 runs (118 to 163 atoms): 173 to 228 s each on 16 vCPUs (Intel Xeon)."]}